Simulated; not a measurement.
{"material": "amorphous Sn₇₀W₁₉Zn₁₁ oxide", "family": "amorphous oxide semiconductors", "design": {"base": "Sn", "second": "W", "second_percent": 19, "third": "Zn", "third_percent": 11, "fourth": null, "fourth_percent": 0}, "nominal_atomic_percent": {"O": 67.53, "Sn": 22.73, "W": 6.17, "Zn": 3.57}, "method": "One cell of this glass, which learned potentials quenched from the melt and DFT then relaxed. One cell's values scatter about the glass's. Springs kept the hot anions from pairing. So fast a quench leaves more disorder than a real glass has, and the composition may really crystallise or unmix. VASP then calculated the cells in r²SCAN+rVV10 at one k-point, without spin. A cell counts as relaxed if no force is over 0.15 eV/Å. A learned potential proposes how the ions follow a strain or a field, and directions in which it slides are pinned. That can leave one cell's modulus a fifth too high. The moduli are Voigt's averages, an upper bound. Neighbours are counted within 1.32 times the cation's usual distance to its three nearest anions, and their means are over the cations. The mean bond length averages each kind of bond's median. The formation energy is from the elements' crystals and molecules, whose runs had their own cutoff and k-meshes, with no correction. The electrons' responses are plain r²SCAN's. The spectrum is of independent electrons on a finer mesh, with the empty bands raised by HSE06's shift. Tauc's line is fitted where α is 30,000 to 200,000 per cm, and no gap is given where it ends well below the cells' lowest transitions. The index is at 633 nm, from ε∞ in a finite field, with that spectrum's dispersion.", "check_against_measurements": {"summary": "Against measurements on dense films and bulk glasses of oxides and oxynitrides, this method's mean error, and its root-mean-square error in a change, were: density 1% low and 5% (45 cases); Young's modulus 18% low and 21% (29 cases); index 1% high and 3% (34 cases); dielectric constant κ 3% low and 37% (76 cases); Tauc gap 13% low and 23% (31 cases, and 1 with no value). Over amorphous materials of all sorts, they were 1% high and 2% for 50 bond lengths, and 1% high and 13% for 53 coordination numbers. No formation energy or thermal conductivity was compared.", "properties": {"density": {"bar": "met", "least_change_taken_as_resolved": "12%"}, "Young's modulus": {"bar": "missed, with an error in a change of 21% (23% among films), against a bar of 11% and 64% for predicting no change", "least_change_taken_as_resolved": "26%"}, "refractive index": {"bar": "missed, with an error in a change of 4.1% among films, against a bar of 3.5% and 19% for predicting no change", "least_change_taken_as_resolved": "7%"}, "dielectric constant κ": {"bar": "missed, with an error in a change of 37% (45% among films), against a bar of 15% and 90% for predicting no change", "least_change_taken_as_resolved": "57%"}, "mean bond length": {"bar": "missed, with an error in a change of 2.7% among films, against a bar of 2% and 22% for predicting no change", "least_change_taken_as_resolved": "4%"}, "mean coordination number": {"bar": "missed, with an error in a change of 13% (15% among films), against a bar of 10% and 69% for predicting no change", "least_change_taken_as_resolved": "17%"}}}, "atoms_in_the_cell": {"O": 66, "Sn": 22, "W": 6, "Zn": 4}, "density_g_per_cm3": 6.658, "youngs_modulus_gpa": 103.14, "mean_coordination": 5.656, "mean_bond_length_angstrom": 2.014, "formation_energy_ev_per_atom": -1.846, "bulk_modulus_gpa": 85.213, "shear_modulus_gpa": 39.722, "failures": [], "structure_from_the_learned_potential": {"cubic_cell_side_angstrom": 10.844, "positions_angstrom": {"O": [[0.091, 0.738, 7.945], [2.093, 5.685, 3.911], [0.197, 8.545, 10.698], [0.929, 0.4, 1.965], [2.028, 7.264, 8.942], [6.024, 5.975, 10.73], [7.215, 1.689, 8.883], [5.33, 10.525, 3.923], [4.827, 8.734, 6.103], [5.008, 0.489, 9.401], [2.514, 7.385, 6.12], [8.628, 0.172, 6.402], [6.84, 4.415, 2.293], [3.278, 2.443, 8.921], [3.88, 0.349, 1.319], [9.34, 10.363, 1.527], [9.03, 4.633, 0.636], [1.475, 3.237, 3.037], [1.752, 2.84, 6.867], [6.78, 10.413, 0.472], [4.18, 5.887, 2.59], [7.985, 3.234, 4.941], [1.721, 9.803, 5.809], [7.641, 8.353, 5.681], [8.114, 0.81, 3.667], [1.709, 2.856, 0.531], [0.529, 5.401, 7.399], [3.182, 9.48, 8.38], [9.982, 1.561, 10.712], [0.461, 5.186, 1.374], [10.561, 8.74, 7.335], [3.3, 8.784, 0.65], [10.8, 4.169, 5.028], [5.703, 8.252, 1.747], [10.215, 6.431, 9.572], [1.2, 7.618, 2.307], [7.591, 9.035, 3.366], [3.154, 8.63, 3.786], [5.666, 2.987, 7.382], [8.664, 5.846, 4.175], [5.509, 8.283, 9.568], [9.978, 9.743, 4.467], [3.818, 3.35, 5.063], [8.915, 5.748, 6.77], [0.133, 1.239, 4.909], [5.692, 5.417, 5.112], [2.835, 1.151, 3.967], [7.915, 7.791, 8.266], [9.241, 7.604, 2.24], [0.107, 7.368, 4.803], [7.455, 2.354, 0.819], [6.299, 0.929, 5.95], [9.705, 2.521, 2.509], [2.914, 5.977, 0.324], [3.331, 5.086, 7.709], [5.749, 6.317, 7.684], [0.09, 3.617, 9.472], [8.234, 7.636, 10.757], [5.399, 3.336, 10.286], [3.824, 0.463, 6.503], [1.771, 0.397, 10.056], [5.809, 2.467, 3.608], [7.722, 4.959, 9.209], [9.285, 10.211, 9.696], [9.155, 3.292, 7.146], [3.874, 3.366, 2.034]], "Sn": [[9.62, 4.816, 8.486], [7.677, 8.914, 1.398], [4.355, 9.515, 2.449], [9.866, 6.508, 0.752], [10.602, 3.295, 0.793], [7.229, 10.261, 4.924], [4.628, 1.421, 4.845], [9.668, 8.364, 9.018], [1.239, 2.132, 8.637], [8.062, 0.795, 10.499], [7.761, 1.91, 6.931], [5.094, 4.391, 3.474], [1.591, 2.712, 4.956], [10.65, 10.482, 6.327], [2.455, 4.834, 1.881], [0.069, 10.568, 0.181], [3.562, 10.28, 10.247], [7.676, 2.602, 2.876], [10.098, 0.525, 3.198], [9.07, 7.886, 4.251], [7.067, 4.297, 0.225], [2.564, 1.755, 2.024]], "W": [[2.057, 6.287, 7.513], [9.144, 4.607, 5.381], [1.717, 7.409, 3.957], [5.04, 2.264, 8.947], [3.336, 9.582, 6.613], [6.555, 6.963, 9.136]], "Zn": [[6.08, 7.168, 5.862], [1.864, 7.524, 0.064], [4.716, 4.535, 6.515], [4.608, 6.821, 0.92]]}}, "structure_relaxed_by_dft": {"cubic_cell_side_angstrom": 10.787, "positions_angstrom": {"O": [[0.117, 0.743, 7.854], [2.008, 5.919, 3.946], [0.119, 8.41, 10.724], [0.958, 0.407, 1.932], [2.062, 7.207, 9.002], [5.891, 5.939, 10.685], [7.224, 1.678, 8.822], [5.349, 10.536, 3.835], [5.012, 8.715, 6.055], [5.03, 0.384, 9.199], [2.662, 7.292, 6.185], [8.59, 0.159, 6.347], [6.83, 4.407, 2.266], [3.299, 2.345, 8.818], [3.917, 0.366, 1.202], [9.286, 10.307, 1.484], [8.976, 4.604, 0.588], [1.458, 3.277, 2.961], [1.727, 2.837, 6.833], [6.749, 10.359, 0.414], [4.204, 5.938, 2.773], [7.968, 3.162, 4.907], [1.605, 9.433, 5.543], [7.682, 8.296, 5.703], [8.074, 0.769, 3.631], [1.666, 2.676, 0.324], [0.543, 5.413, 7.383], [3.176, 9.347, 8.1], [9.981, 1.537, 10.629], [0.456, 5.217, 1.376], [10.549, 8.682, 7.316], [3.213, 8.74, 0.716], [10.755, 4.158, 4.993], [5.641, 8.271, 1.731], [10.09, 6.409, 9.483], [1.123, 8.038, 2.548], [7.502, 8.937, 3.373], [3.291, 8.687, 3.971], [5.686, 2.98, 7.34], [8.569, 5.783, 4.093], [5.303, 8.33, 9.594], [9.939, 9.662, 4.395], [3.789, 3.364, 5.037], [8.845, 5.743, 6.715], [0.177, 1.2, 4.858], [5.795, 5.316, 5.168], [2.837, 1.193, 3.826], [7.744, 7.856, 8.256], [9.184, 7.566, 2.215], [10.782, 7.26, 4.957], [7.452, 2.335, 0.8], [6.215, 0.896, 5.952], [9.682, 2.507, 2.481], [2.878, 5.988, 0.502], [3.33, 4.96, 7.812], [5.628, 6.333, 7.712], [0.05, 3.628, 9.403], [8.06, 7.552, 10.707], [5.372, 3.228, 10.271], [3.627, 0.356, 6.227], [1.83, 0.174, 9.915], [5.788, 2.463, 3.558], [7.611, 4.991, 9.153], [9.284, 10.143, 9.617], [9.086, 3.297, 7.09], [3.837, 3.465, 1.998]], "Sn": [[9.514, 4.796, 8.427], [7.61, 8.884, 1.404], [4.291, 9.537, 2.436], [9.771, 6.483, 0.715], [10.581, 3.295, 0.769], [7.157, 10.173, 4.915], [4.599, 1.428, 4.779], [9.571, 8.31, 8.932], [1.247, 2.115, 8.641], [8.075, 0.779, 10.433], [7.719, 1.892, 6.858], [5.129, 4.386, 3.488], [1.584, 2.693, 4.907], [10.615, 10.39, 6.262], [2.419, 4.969, 2.123], [0.137, 10.473, 0.172], [3.662, 10.008, 10.05], [7.659, 2.561, 2.835], [10.068, 0.499, 3.151], [9.009, 7.816, 4.222], [7.001, 4.275, 0.207], [2.614, 1.796, 1.881]], "W": [[2.104, 6.213, 7.577], [9.085, 4.586, 5.33], [1.609, 7.659, 4.167], [5.061, 2.188, 8.879], [3.365, 9.364, 6.331], [6.412, 7.01, 9.165]], "Zn": [[6.18, 7.072, 5.874], [1.797, 7.478, 0.169], [4.692, 4.524, 6.534], [4.574, 6.798, 1.045]]}}, "run_times": ["melt and quench on the learned potential PET-MAD-S 1.6 (with VASP's single points, to correct its pressure), 6 runs (96 to 101 atoms): 3,326 to 5,717 s each on 16 vCPUs (AMD EPYC).", "r²SCAN+rVV10 relaxation in VASP, 6 runs (96 to 101 atoms): 2,064 to 5,480 s each on 16 vCPUs (AMD EPYC, Intel Xeon).", "r²SCAN response to a field in VASP, 4 runs (96 to 101 atoms): 1,216 to 4,734 s each on 16 vCPUs (AMD EPYC, Intel Xeon).", "r²SCAN+rVV10 force constants in VASP, 4 runs (96 to 101 atoms): 1,429 to 2,439 s each on 16 vCPUs (AMD EPYC, Intel Xeon).", "r²SCAN+rVV10 elastic constants in VASP, 5 runs (96 to 101 atoms): 3,189 to 4,508 s each on 16 vCPUs (AMD EPYC, Intel Xeon).", "HSE06 levels in VASP, 4 runs (96 to 101 atoms): 336 to 587 s each on 16 vCPUs (AMD EPYC, Intel Xeon).", "r²SCAN optical spectrum in VASP, 4 runs (96 to 101 atoms): 1,670 to 2,761 s each on 16 vCPUs (AMD EPYC)."]}